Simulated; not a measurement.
{"formula": "LiCuGa2S4", "space_group": "I-4", "property": "Bader charges", "method": {"name": "r²SCAN, with Bader's analysis of the density", "program": "our DFT code", "known_error": "In our tests on over 100 crystals, our DFT code's and VASP's mean charges of an element differed by 0.01 e in the median, and by about 0.3 e at most, in perchlorates, where our DFT code's match a calculation with all the electrons."}, "notes": ["A Bader charge is not an oxidation state: in a salt it's usually smaller, and in an alloy it also counts how the atoms share the space.", "Our own script averages the atoms' charges, and gives any maximum of the density on a bond between two like atoms of a non-metal or metalloid to those atoms.", "The remaining notes are on the crystal's structure and ground state.", "r²SCAN puts Cu's and Ag's filled d levels too high, so such a compound's gap is typically 0.6 to 1.1 eV too narrow, and can close."], "values": {"mean_charges_e": {"Li": 0.88, "Cu": 0.54, "Ga": 1.32, "S": -1.01}, "mean_basin_volumes_Å3": {"Li": 3.5, "Cu": 14.3, "Ga": 12.5, "S": 27.6}}, "structure": {"cell": {"a": 5.41, "c": 10.468}, "sites": [["Li", "2a", 0, 0, 0], ["Cu", "2c", 0, 0.5, 0.25], ["Ga", "2b", 0, 0, 0.5], ["Ga", "2d", 0, 0.5, 0.75], ["S", "8g", 0.2407, 0.2436, 0.6278]], "relaxed_in": "r²SCAN", "starting_structure": "a calculated one, made by putting other elements into a structure from the Materials Project or the Crystallography Open Database and relaxing it with the learned potential PET-OMat"}, "ground_state": {"method": "r²SCAN", "program": "our DFT code", "energy_above_hull_meV_per_atom": 4, "magnetic_order": "none"}, "run_times": {"this_property": ["Our DFT code, r²SCAN single point with Bader charges (8 atoms, 245 k-points): 22 s on 4 vCPUs (Intel Xeon)."]}}